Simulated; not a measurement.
{"material": "HfO2 with uncompensated vacancies on 3.12% of the O sites, as a (001) film at +2% biaxial strain", "wanted": "its permittivity, stiffness and piezoelectric constants", "series": ["HfO2 with n uncompensated anion vacancies, in a cell of 32 formula units, as a (001) film at +2% strain: the number n changes", "Fluorite oxides with 2 uncompensated anion vacancies, in a cell of 32 formula units, as a (001) film at +2% strain: the host changes", "HfO2 with 2 uncompensated anion vacancies, in a cell of 32 formula units, as a (001) film: the strain changes"], "method": "Plane-wave PAW DFT in our DFT code, at 0 K, in a neutral periodic cell of 32 formula units, Hf32O62, with a smooth cutoff centred at 570 eV (510 in HSE06). Structures were searched with the learned potential PET-MAD, and relaxed on the forces of r²SCAN+rVV10. Vacancies and guest anions are on the lowest sites that a search of each stress-free phase found. The search for the tetragonal phase leans against forms in which Hf and Zr lose their eighth bond, so such a form can lie lower. The film is a bulk cell with no surfaces, whose plane is held at this strain from the same composition's stress-free polar phase (positive is tensile). It can stretch and shear out of that plane. The other phases are clamped to that plane, each in the lowest of the orientations that fit it best. One that wasn't found may last in an orientation that fits less well. Values in r²SCAN, PBEsol and LDA are each relaxed again in that functional, on its own lattice. Gaps are between the last filled and the first empty level on four k-points that include Γ, after a search for lower electronic states, and HSE06's are on the r²SCAN+rVV10 structures. Optical permittivities and Born charges are by perturbation theory, on k-points that our DFT code refines. The ions' harmonic response, the stiffness and the Berry phases are by finite differences on the k-point (¼, ¼, ¼).", "definitions": "Permittivities are relative and at fixed strain, stiffnesses are at fixed field, and piezoelectric constants are the proper ones. All are those of one domain, with no part from moving walls, hopping defects or a change of phase. Axes 1, 2 and 3 are x, y and z, which lie along or near each cell's a, b and c. In the polar phase a is the long axis, and c points along the polarisation as counted from the fluorite structure. The tetragonal phase has a cell like the fluorite's, and its fourfold axis is that of its largest shift, which is usually a. d33f is along the normal of the film, with the plane across it clamped. A mean is a third of the trace. Stiffnesses are the slopes of the stress in the strained state, and C13 is that of σ3. The effective polar frequency is that at which one vibration with all the Born charges' strength would give the ions' part of the permittivity. The shifts are means along axis 3, for a field or a strain along it, and linearity is tested only there. Coordinations are Hoppe's effective ones.", "known_errors": ["Mean errors of r²SCAN+rVV10 against measurements at room temperature, with marks that were set beforehand: monoclinic and polar fluorites' static permittivity, 17% on 4 values (mark 25%); bulk yttria-stabilised zirconia's static permittivity, 21% on 4 values (mark 20%) and 44% on 1 change with doping, which misses; doped tetragonal and cubic films' static permittivity, 41% on 6 values (mark 25%), which misses; yttria-stabilised zirconia's optical permittivity, 9% on 1 value (mark 10%).", "For HfO2 and its alloys alone, the sizes were off by these amounts: static permittivity −31 to +145% (8 values).", "For ZrO2 and its alloys alone, the sizes were off by these amounts: static permittivity −11 to +27% (6 values); optical permittivity +9% (1 value).", "Laboratories differ by up to about half on these permittivities. Stiffnesses, piezoelectric constants, strained films and uncompensated vacancies weren't checked against measurements.", "Against denser k-meshes, in one or two doped cells, the semilocal permittivities, stiffnesses and e33 moved by 0.2% at most, and the shears' e by under 2%, but the one k-point splits tetragonal HfO2's two equal principal values by up to 6%.", "In 16 polar cells VASP, along our DFT code's patterns of shifts, differed on average by 2.9% in the ions' part of ε33, 3.7% in e33 and 0.6% in C33.", "In 3 doped hafnias, the standard deviation between two or three quasi-random arrangements was 0 to 2% in the monoclinic phase's mean static permittivity, 1 to 5% in the polar one's, 18 to 39% in the tetragonal one's and 7 to 43% in e33.", "In 5 doped zirconias, the standard deviation between two or three quasi-random arrangements was 0 to 1% in the monoclinic phase's mean static permittivity, 1 to 10% in the polar one's, 2 to 7% in the tetragonal one's and 3 to 32% in e33."], "phases": {"polar orthorhombic (Pca2₁)": {"mean_static_permittivity": {"r²SCAN+rVV10": 23.3, "r²SCAN": 24.2, "PBEsol": 24.8, "LDA": 23.3}, "static_permittivity_normal_to_the_film": {"r²SCAN+rVV10": 23.1, "r²SCAN": 24.2, "PBEsol": 24.1, "LDA": 22.4}, "static_permittivity_11_22_33": {"r²SCAN+rVV10": [20.6, 26.1, 23.1], "r²SCAN": [21.0, 27.5, 24.2], "PBEsol": [22.0, 28.3, 24.1], "LDA": [21.1, 26.4, 22.4]}, "mean_optical_permittivity": {"r²SCAN+rVV10": 5.09, "r²SCAN": 5.06, "PBEsol": 5.56, "LDA": 5.61}, "e33_C_per_m2": {"r²SCAN+rVV10": -2.23, "r²SCAN": -2.14, "PBEsol": -2.17, "LDA": -2.3}, "e31_C_per_m2": {"r²SCAN+rVV10": -2.49, "r²SCAN": -2.96, "PBEsol": -2.41, "LDA": -1.94}, "e32_C_per_m2": {"r²SCAN+rVV10": -1.67, "r²SCAN": -1.76, "PBEsol": -1.63, "LDA": -1.52}, "e15_C_per_m2": {"r²SCAN+rVV10": -0.46, "r²SCAN": -0.57, "PBEsol": -0.46, "LDA": -0.35}, "e24_C_per_m2": {"r²SCAN+rVV10": 0.48, "r²SCAN": 0.44, "PBEsol": 0.53, "LDA": 0.57}, "d33f_pm_per_V": {"r²SCAN+rVV10": -6.61, "r²SCAN": -6.29, "PBEsol": -6.76, "LDA": -7.07}, "C11_C22_C33_GPa": {"r²SCAN+rVV10": [299, 378, 338], "r²SCAN": [256, 373, 343], "PBEsol": [288, 359, 321], "LDA": [340, 379, 325]}, "C23_C13_C12_GPa": {"r²SCAN+rVV10": [107, 79, 95], "r²SCAN": [105, 65, 78], "PBEsol": [105, 80, 94], "LDA": [112, 99, 117]}, "C44_C55_C66_GPa": {"r²SCAN+rVV10": [93, 83, 120], "r²SCAN": [90, 72, 112], "PBEsol": [86, 77, 113], "LDA": [92, 90, 125]}, "gap_eV": {"r²SCAN+rVV10": 1.52, "r²SCAN": 1.52, "PBEsol": 1.24, "LDA": 1.21, "HSE06": 2.09}, "lattice_constants_A": {"r²SCAN+rVV10": [5.335, 5.115, 4.965], "r²SCAN": [5.35, 5.128, 4.985], "PBEsol": [5.332, 5.115, 4.96], "LDA": [5.286, 5.073, 4.909]}, "what_explains_them_in_r²SCAN+rVV10": {"angles_deg": [90.0, 90.2, 90.0], "volume_per_cation_site_A3": 33.87, "density_g_per_cm3": 10.271, "by_element": {"Hf": {"coordination": 6.5, "bond_A": 2.142, "bader_charge_e": 2.65, "mean_born_charge_e": 5.13, "shift_against_O_pm_per_MV_per_cm": 0.76, "shift_against_O_pm_per_percent_of_strain": -1.48}, "O": {"coordination": 3.4, "bond_A": 2.142, "bader_charge_e": -1.37, "mean_born_charge_e": -2.65}}, "mean_stress_in_the_plane_GPa": 8.7, "anions'_mean_polar_shift_A": 0.285, "vacancies'_and_guest_anions'_sites": [{"what": "anion vacancy", "bonded_sites": ["Hf", "Hf", "Hf", "Hf"], "nearest_vacancy_A": 2.7}, {"what": "anion vacancy", "bonded_sites": ["Hf", "Hf", "Hf", "Hf"], "nearest_vacancy_A": 2.7}], "effective_polar_frequency_per_cm": 293, "ions'_part_of_the_permittivity_33": {"linear": 18.2, "between fields of ±1 MV/cm": 18.2}, "with_the_ions_clamped": {"e33_C_per_m2": 0.58, "C33_GPa": 419}, "ions'_part_of_e33_C_per_m2": {"linear": -2.81, "between strains of ±0.5%": -2.81}}}, "tetragonal (P4₂/nmc)": {"not_found": "It relaxed to a structure nearer to the monoclinic phase. It ended 0.04 Å rms from the pure monoclinic phase, with 0 atoms over 0.7 Å from its sites, and 7% of the way to the polar phase."}, "monoclinic (P2₁/c)": {"orientation": "It has its long axis (when stress-free) in the film's plane and its twofold axis in the film's plane.", "mean_static_permittivity": {"r²SCAN+rVV10": 17.5, "r²SCAN": 17.9, "PBEsol": 18.5, "LDA": 17.8}, "static_permittivity_normal_to_the_film": {"r²SCAN+rVV10": 20.0, "r²SCAN": 20.4, "PBEsol": 21.3, "LDA": 20.6}, "static_permittivity's_principal_values": {"r²SCAN+rVV10": [14.7, 17.8, 20.1], "r²SCAN": [15.0, 18.2, 20.5], "PBEsol": [15.5, 18.8, 21.4], "LDA": [14.8, 18.1, 20.6]}, "mean_optical_permittivity": {"r²SCAN+rVV10": 4.98, "r²SCAN": 4.96, "PBEsol": 5.47, "LDA": 5.55}, "gap_eV": {"r²SCAN+rVV10": 1.41, "r²SCAN": 1.42, "PBEsol": 1.01, "LDA": 0.89, "HSE06": 2.0}, "lattice_constants_A": {"r²SCAN+rVV10": [5.335, 5.115, 5.107], "r²SCAN": [5.35, 5.128, 5.121], "PBEsol": [5.332, 5.115, 5.108], "LDA": [5.286, 5.073, 5.065]}, "what_explains_them_in_r²SCAN+rVV10": {"angles_deg": [90.1, 99.6, 90.0], "volume_per_cation_site_A3": 34.35, "density_g_per_cm3": 10.127, "by_element": {"Hf": {"coordination": 6.5, "bond_A": 2.122, "bader_charge_e": 2.64, "mean_born_charge_e": 5.05, "shift_against_O_pm_per_MV_per_cm": 0.57}, "O": {"coordination": 3.4, "bond_A": 2.124, "bader_charge_e": -1.36, "mean_born_charge_e": -2.61}}, "mean_stress_in_the_plane_GPa": 0.1, "vacancies'_and_guest_anions'_sites": [{"what": "anion vacancy", "bonded_sites": ["Hf", "Hf", "Hf", "Hf"], "nearest_vacancy_A": 4.2}, {"what": "anion vacancy", "bonded_sites": ["Hf", "Hf", "Hf"], "nearest_vacancy_A": 4.2}], "effective_polar_frequency_per_cm": 350, "ions'_part_of_the_permittivity_33": {"linear": 15.0, "between fields of ±1 MV/cm": 15.0}}}}, "changes": {"from": "HfO2 with uncompensated vacancies on 3.12% of the O sites, as a (001) film at 0% biaxial strain", "the polar phase's static permittivity normal to the film": {"r²SCAN+rVV10": 1.6, "r²SCAN": 2.1, "PBEsol": 1.7, "LDA": 1.3, "methods_agree_on_the_sign": "yes"}, "the polar phase's e33, in C/m²": {"r²SCAN+rVV10": -0.58, "r²SCAN": -0.65, "PBEsol": -0.58, "LDA": -0.54, "methods_agree_on_the_sign": "yes"}, "the polar phase's d33 with its plane clamped, in pm/V": {"r²SCAN+rVV10": -2.21, "r²SCAN": -2.38, "PBEsol": -2.32, "LDA": -2.24, "methods_agree_on_the_sign": "yes"}}, "r²SCAN+rVV10_structure_of_the_polar_phase": {"cell_A": [[10.669, 0.0, 0.0], [0.0, 10.23, 0.0], [-0.033, 0.0, 9.93]], "fractional_positions": {"Hf": "0.9817 0.9922 0.9985; 0.9833 0.9913 0.5017; 0.0200 0.7542 0.7472; 0.0162 0.7580 0.2493; 0.9833 0.4920 0.0005; 0.9838 0.4910 0.4984; 0.0164 0.2579 0.7495; 0.0156 0.2567 0.2486; 0.7663 0.9934 0.7534; 0.7664 0.9934 0.2499; 0.7327 0.7610 0.9984; 0.7322 0.7582 0.5035; 0.7656 0.4934 0.7502; 0.7661 0.4940 0.2488; 0.7335 0.2589 0.0014; 0.7342 0.2579 0.4995; 0.4855 0.9903 0.9993; 0.4840 0.9922 0.5013; 0.5144 0.7590 0.7548; 0.5159 0.7574 0.2498; 0.4841 0.4919 0.0006; 0.4847 0.4927 0.5001; 0.5163 0.2578 0.7500; 0.5155 0.2576 0.2498; 0.2667 0.9924 0.7490; 0.2661 0.9919 0.2491; 0.2332 0.7575 0.0006; 0.2355 0.7581 0.4991; 0.2673 0.4906 0.7495; 0.2655 0.4921 0.2493; 0.2338 0.2573 0.0002; 0.2341 0.2579 0.4988", "O": "0.8853 0.8572 0.6337; 0.8640 0.8563 0.3760; 0.8845 0.8538 0.1172; 0.9326 0.5927 0.8210; 0.8174 0.5911 0.5693; 0.9341 0.5902 0.3183; 0.8161 0.5892 0.0676; 0.8635 0.3570 0.8747; 0.8868 0.3578 0.6252; 0.8631 0.3574 0.3747; 0.8861 0.3577 0.1253; 0.9338 0.0887 0.8180; 0.8177 0.0903 0.5659; 0.9344 0.0885 0.3186; 0.8182 0.0938 0.0734; 0.6340 0.8933 0.6340; 0.6143 0.8933 0.3761; 0.6347 0.8968 0.1185; 0.6848 0.6637 0.8176; 0.5675 0.6598 0.5688; 0.6839 0.6608 0.3198; 0.5666 0.6599 0.0696; 0.6142 0.3938 0.8754; 0.6371 0.3926 0.6258; 0.6130 0.3924 0.3754; 0.6357 0.3931 0.1258; 0.6824 0.1581 0.8225; 0.5672 0.1598 0.5695; 0.6835 0.1589 0.3190; 0.5660 0.1603 0.0692; 0.3635 0.8568 0.8749; 0.3859 0.8571 0.6249; 0.3642 0.8575 0.3748; 0.3859 0.8565 0.1250; 0.4346 0.5884 0.8195; 0.3168 0.5900 0.5691; 0.4337 0.5914 0.3192; 0.3168 0.5903 0.0692; 0.3643 0.3552 0.8752; 0.3871 0.3570 0.6250; 0.3630 0.3582 0.3751; 0.3857 0.3571 0.1254; 0.4364 0.0877 0.8172; 0.3169 0.0906 0.5695; 0.4333 0.0908 0.3203; 0.3164 0.0890 0.0677; 0.1089 0.8891 0.8757; 0.1373 0.8920 0.6251; 0.1137 0.8926 0.3756; 0.1356 0.8925 0.1255; 0.1856 0.6579 0.8193; 0.0675 0.6587 0.5671; 0.1836 0.6599 0.3184; 0.0677 0.6584 0.0701; 0.1136 0.3924 0.8748; 0.1368 0.3917 0.6248; 0.1130 0.3918 0.3747; 0.1362 0.3926 0.1252; 0.1839 0.1584 0.8192; 0.0671 0.1587 0.5691; 0.1839 0.1595 0.3180; 0.0659 0.1609 0.0675"}}, "run_times": ["one phase's search with PET-MAD, and its r²SCAN+rVV10 relaxations in our DFT code, 3 runs (96 atoms): 83 to 106 s each on 4 vCPUs (AMD EPYC).", "r²SCAN+rVV10 single points in our DFT code with a vacancy on each distinct site, and relaxations with steps from PET-MAD, 6 runs (94 to 95 atoms): 320 to 2,842 s each on 4 vCPUs (AMD EPYC).", "one phase's r²SCAN+rVV10 relaxations in our DFT code as a clamped film, with starts and steps from PET-MAD, 3 runs (94 atoms): 475 to 4,197 s each on 8 vCPUs (AMD EPYC, Intel Xeon).", "r²SCAN+rVV10 relaxations and responses to fields and strains, for 2 phases, in our DFT code (94 atoms): 6,951 s on 16 vCPUs (AMD EPYC 9755).", "the phases relaxed again in r²SCAN, in our DFT code, with steps from PET-MAD (94 atoms): 329 s on 8 vCPUs (AMD EPYC).", "r²SCAN relaxations and responses to fields and strains, for 2 phases, in our DFT code (94 atoms): 3,935 s on 16 vCPUs (Intel Xeon).", "the phases relaxed again in PBEsol, in our DFT code, with steps from PET-MAD (94 atoms): 220 s on 8 vCPUs (AMD EPYC).", "PBEsol relaxations and responses to fields and strains, for 2 phases, in our DFT code (94 atoms): 2,200 s on 16 vCPUs (Intel Xeon).", "the phases relaxed again in LDA, in our DFT code, with steps from PET-MAD (94 atoms): 240 s on 8 vCPUs (Intel Xeon).", "LDA relaxations and responses to fields and strains, for 2 phases, in our DFT code (94 atoms): 69 s on one H100.", "HSE06 single points in our DFT code, with a search for lower electronic states (94 atoms): 80 s on one H100."]}